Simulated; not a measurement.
{"material": "amorphous Zn₇₆Ga₂₄ oxide", "family": "amorphous oxide semiconductors", "design": {"base": "Zn", "second": "Ga", "second_percent": 24, "third": null, "third_percent": 0, "fourth": null, "fourth_percent": 0}, "nominal_atomic_percent": {"Ga": 11.32, "O": 52.83, "Zn": 35.85}, "method": "The learned potential PET-MAD-S 1.6 cooled 6 melts of about 102 atoms (starting temperature 2900 to 3300 K) at 63 to 73 K/ps, with its pressure corrected to DFT's, to 45% of their starting temperature, and then to 300 K in a few ps. r²SCAN+rVV10 then relaxed each glass's atoms and volume at 0 K. Springs kept the hot anions from pairing. So fast a quench leaves more disorder than a real glass has, and the composition may really crystallise or unmix. VASP then calculated the cells in r²SCAN+rVV10 at one k-point, without spin. A cell counts as relaxed if no force is over 0.15 eV/Å. A learned potential proposes how the ions follow a strain or a field, and directions in which it slides are pinned. That can leave one cell's modulus a fifth too high. The moduli are Voigt's averages, an upper bound. Neighbours are counted within 1.32 times the cation's usual distance to its three nearest anions, and their means are over the cations. The mean bond length averages each kind of bond's median. The formation energy is from the elements' crystals and molecules, whose runs had their own cutoff and k-meshes, with no correction. The electrons' responses are plain r²SCAN's. ε∞ is from our DFT code, by perturbation theory on a 3×3×3 mesh, with the cells as VASP had relaxed them. The ions' part of κ is VASP's, with Born charges from a finite field at one k-point. The spectrum is VASP's, of independent electrons on a 3×3×3 mesh, with the empty bands raised by HSE06's shift. Tauc's line is fitted where α is 30,000 to 200,000 per cm, and no gap is given where it ends well below the cells' lowest transitions. The index is at 633 nm, from our DFT code's ε∞, with that spectrum's dispersion.", "check_against_measurements": {"summary": "Against measurements on dense films and bulk glasses of oxides and oxynitrides, this method's mean error, and its root-mean-square error in a change, were: density 1% low and 5% (45 cases); Young's modulus 18% low and 21% (29 cases); index 1% high and 3% (34 cases); dielectric constant κ 3% low and 37% (76 cases); Tauc gap 13% low and 23% (31 cases, and 1 with no value). Over amorphous materials of all sorts, they were 1% high and 2% for 50 bond lengths, and 1% high and 13% for 53 coordination numbers. No formation energy or thermal conductivity was compared. Those cases had ε∞ from VASP's finite field at one k-point, so the index and κ with our DFT code's ε∞ haven't been compared with measurements.", "properties": {"density": {"bar": "met", "least_change_taken_as_resolved": "12%"}, "Young's modulus": {"bar": "missed, with an error in a change of 21% (23% among films), against a bar of 11% and 64% for predicting no change", "least_change_taken_as_resolved": "26%"}, "refractive index": {"bar": "missed, with an error in a change of 4.1% among films, against a bar of 3.5% and 19% for predicting no change", "least_change_taken_as_resolved": "7%"}, "dielectric constant κ": {"bar": "missed, with an error in a change of 37% (45% among films), against a bar of 15% and 90% for predicting no change", "least_change_taken_as_resolved": "57%"}, "mean bond length": {"bar": "missed, with an error in a change of 2.7% among films, against a bar of 2% and 22% for predicting no change", "least_change_taken_as_resolved": "4%"}, "mean coordination number": {"bar": "missed, with an error in a change of 13% (15% among films), against a bar of 10% and 69% for predicting no change", "least_change_taken_as_resolved": "17%"}}}, "density_g_per_cm3": {"mean": 5.374, "standard_error": 0.079, "cells": 6}, "youngs_modulus_gpa": {"mean": 91.549, "standard_error": 3.132, "cells": 6}, "refractive_index": {"mean": 2.052, "standard_error": 0.02, "cells": 4}, "static_dielectric_constant": {"mean": 12.688, "standard_error": 0.726, "cells": 4}, "mean_coordination": {"mean": 4.18, "standard_error": 0.057, "cells": 6}, "mean_bond_length_angstrom": {"mean": 1.955, "standard_error": 0.004, "cells": 6}, "formation_energy_ev_per_atom": {"mean": -1.666, "standard_error": 0.004, "cells": 6}, "reuss_lower_bound_on_youngs_modulus_gpa": 84.288, "neighbours": {"Ga": {"O": {"number": 4.257, "median_distance_angstrom": 1.869}}, "O": {"Ga": {"number": 0.92, "median_distance_angstrom": 1.869}, "Zn": {"number": 2.809, "median_distance_angstrom": 1.983}}, "Zn": {"O": {"number": 4.155, "median_distance_angstrom": 1.983}}}, "notes_on_the_results": {"remarks": ["HSE06's highest filled and lowest empty levels at Γ, which may be a defect's, lie 2.36, 2.71, 2.84, 2.37 eV apart in the cells. It puts the six levels on each side of the gap 1.29 eV further apart, on average, than r²SCAN does.", "No Tauc gap is given, since the fitted line ends below the cells' lowest transitions.", "The cells' own indices are 2.066, 2.047, 1.999, 2.093, and those cells' mean density is 5.425 g/cm³."]}, "run_times": ["melt and quench on the learned potential PET-MAD-S 1.6, 6 runs (95 to 104 atoms): 2,023 to 4,549 s each on 16 vCPUs (AMD EPYC, Intel Xeon).", "r²SCAN response to a field in our DFT code, 4 runs (95 to 104 atoms): 25 to 31 s each on one H100."]}